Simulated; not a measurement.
{"formula": "Y6ZrO12", "space_group": "R-3", "property": "surface energy and band edges", "of": {"face": "(1 0 -1 1)", "termination": "O, with O at 0.09 Å and Y at 0.31 Å beneath it as cut"}, "method": {"name": "r²SCAN on a slab, with HSE06 for the band edges that are marked so", "program": "dft", "known_error": "Magnets with a gap are untested, and on ten faces of other crystals ionisation energies were on average 0.8 eV too low in r²SCAN and 0.4 eV off in HSE06, and up to 1.7 and 1.1 too low."}, "notes": ["The slab was started in the crystal's magnetic order, and no other was tried at the face.", "The band edges are the crystal's own, and leave out the face's states in the gap.", "The moments are sizes, for each element's outermost atoms, however deep those lie. Each is within a sphere whose radius is about 0.4 of its atom's shortest bond, so a change in that bond at the face changes the value by that alone.", "The cut breaks 19.4 Y–O (2.27 to 2.48 Å) bonds per nm², for the two new faces together.", "The slab's atoms weren't shaken in DFT, so any distortion that orders the orbitals at the face may have been missed. In our tests with a U on six faces whose ions have a choice of orbitals, shaking lowered two surface energies, by 12 and 23%.", "The slab is bare and stoichiometric. A learned potential (PET-OMat) chose its cut and starting positions, from which r²SCAN relaxed it, with its middle held. A reconstruction may have been missed.", "The remaining notes are on the crystal's structure and ground state.", "Where the moments lie on non-metals, the gap in r²SCAN can be far narrower than a hybrid functional's.", "r²SCAN can choose the wrong magnetic order, or give one to a crystal that really has none."], "caution": "Some of these results are doubtful; see the notes after them.", "values": {"surface_energy_J_per_m2": 1.28, "ionisation_energy_eV": 6.05, "electron_affinity_eV": 5.47, "ionisation_energy_hse06_eV": 6.73, "electron_affinity_hse06_eV": 5.04, "gap_at_face_eV": 0.47, "filled_surface_states_above_valence_top_eV": 0.11, "tensile_surface_stress_averaged_over_directions_N_per_m": -0.9, "outer_atoms_move_out_from_slab_middle_A": {"O": 0.02}, "moment_within_spheres_of_topmost_atoms_μB": {"O": 0.82}, "their_moment_within_spheres_in_the_crystal_μB": {"O": 0.44}}, "structure": {"cell": {"a": 9.9, "c": 9.264}, "sites": [["Y", "18f", 0.0592, 0.265, 0.655], ["Zr", "3a", 0, 0, 0], ["O", "18f", 0.0404, 0.204, 0.8918], ["O", "18f", 0.0482, 0.2269, 0.3976]], "relaxed_in": "r²SCAN", "starting_structure": "a calculated one from the Alexandria database", "slab": {"atoms": 76, "thickness_A": 25.4, "surface_cell": {"a": 6.44, "b": 6.49, "gamma": 80.6}}}, "ground_state": {"method": "r²SCAN", "program": "dft", "energy_above_hull_meV_per_atom": 78, "magnetic_order": "antiferromagnetic", "kind_of_order_is_decided_in_this_method": false}, "notes_on_the_results": {"notes": ["Those differ slightly, which adds to the error of any difference between the runs, and can by itself fail a check.", "The remaining notes are on the crystal's structure and ground state.", "The magnetic order is undecided, since the lowest states are too close to rank with confidence.", "In its magnetic order, a distortion strains the crystal by up to 2.0% and shifts atoms by up to 0.10 Å, which is averaged out in the structure that is given."]}, "run_times": {"this_property": ["The learned potential PET-OMat, first guess at the structure, which DFT may not use (38 atoms): 8 s on 4 vCPUs (Intel Xeon).", "The learned potential PET-OMat, screening and relaxations of candidate slabs, 4 runs: from 84 s (at most 96 atoms, 1 face) to 7.8 min (at most 200 atoms, 8 faces) on 16 vCPUs, summing to 14 min.", "r²SCAN single point, 3 runs (spin-polarised): from 9 s (38 atoms, 396 k-points) to 38 s (228 atoms, 6 k-points, cell with vacuum) on one H100 GPU, summing to 65 s.", "r²SCAN single point, 15 runs (spin-polarised): from 27 s (38 atoms, 9 k-points, cell with vacuum) to 20 min (114 atoms, 36 k-points, cell with vacuum) on 16 vCPUs, summing to 64 min.", "r²SCAN single point, 3 runs (24 k-points, spin-polarised, cell with vacuum): from 23 min to 30 min (both of those: 228 atoms) on 32 vCPUs, summing to 78 min.", "r²SCAN relaxation in a fixed cell (152 atoms, 6 k-points, spin-polarised, cell with vacuum, 19 steps): 60 s on one H100 GPU.", "r²SCAN relaxation in a fixed cell, 2 runs (12 k-points, spin-polarised, cell with vacuum): 14 min (152 atoms, 8 steps) and 80 min (228 atoms, 20 steps) on 32 vCPUs.", "r²SCAN relaxation in a fixed cell, 4 runs (spin-polarised, cell with vacuum): from 2.4 min (76 atoms, 16 k-points, 6 steps) to 9.4 min (114 atoms, 8 k-points, 9 steps) on 16 vCPUs (AMD EPYC), summing to 22 min.", "r²SCAN single point with band energies (228 atoms, 24 k-points, bands at 14 k-points, spin-polarised, cell with vacuum): 41 min on 32 vCPUs (Intel Xeon).", "r²SCAN single point with band energies, 2 runs (38 atoms, bands at 1 k-point, spin-polarised): 48 s (18 k-points) and 93 s (50 k-points) on 4 vCPUs (Intel Xeon 6975P-C).", "r²SCAN single point with band energies, 3 runs (spin-polarised, cell with vacuum): from 3.8 min (76 atoms, 25 k-points, bands at 20 k-points) to 14 min (114 atoms, 15 k-points, bands at 17 k-points) on 16 vCPUs (AMD EPYC), summing to 28 min.", "HSE06 single point with band energies (38 atoms, 18 k-points, bands at 6 k-points, spin-polarised): 2.7 min on 32 vCPUs (AMD EPYC).", "HSE06 single point (152 atoms, 6 k-points, spin-polarised, cell with vacuum): 66 min on 32 vCPUs (Intel Xeon).", "HSE06 single point, 3 runs (spin-polarised, cell with vacuum): from 3.3 min (38 atoms, 9 k-points) to 22 min (76 atoms, 8 k-points) on 16 vCPUs (AMD EPYC), summing to 40 min.", "r²SCAN relaxation in a fixed cell, 2 runs (76 atoms, 8 k-points, spin-polarised, cell with vacuum): 41 min (9 steps) and 60 min (17 steps) on 16 vCPUs (AMD EPYC).", "r²SCAN relaxation in a fixed cell (38 atoms, 16 k-points, spin-polarised, cell with vacuum, 10 steps): 24 min on 32 vCPUs (AMD EPYC).", "r²SCAN relaxation in a fixed cell, with its SCF unconverged (38 atoms, 16 k-points, spin-polarised, cell with vacuum, 4 steps): 7.6 min on 16 vCPUs (AMD EPYC).", "Together these used 237 vCPU-hours and 2.1 min of an H100.", "These runs were for 4 cuts of its faces together."]}}